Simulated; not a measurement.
{"formula": "AgGaSiSe4", "space_group": "I-4", "property": "point defect", "of": {"defect": "Ag on Ga's site"}, "method": {"name": "r²SCAN+rVV10 supercell at one k-point, searched from several starting structures in PBEsol, corrected for its size, and set against HSE06's band edges", "program": "VASP 6.6.1, with our DFT code for the band edges and the permittivity, and pydefect 0.10.1 for the correction"}, "notes": ["Charges from +2 to −4 were calculated, in a supercell of 56 atoms whose images lie 11.5 Å apart. There, at one mean-value k-point, away from Γ, VASP relaxed 22 defect structures with PBEsol, and then, with r²SCAN+rVV10, the best at each charge that the defect held. A relaxation stops, often at its first step in the second functional, once it is predicted to gain under 4 meV more in the first or 8 meV in the second, and that gain is counted. One that runs out of steps may have up to 50 meV left. The size correction (after Kumagai and Oba) uses a static permittivity of 9.3 to 10.0 by axis.", "Where Ag has a partly filled d or f shell, its levels are less sure, since r²SCAN misplaces such a shell.", "The remaining notes are on the crystal's structure and ground state.", "r²SCAN+rVV10 puts Cu's and Ag's filled d levels too high, so such a compound's gap is typically 0.6 to 1.1 eV too narrow, and can close."], "caution": "Some of these results are doubtful; see the notes after them.", "structure": {"cell": {"a": 5.749, "c": 10.253}, "sites": [["Ag", "2a", 0, 0, 0], ["Ga", "2c", 0, 0.5, 0.25], ["Si", "2b", 0, 0, 0.5], ["Se", "8g", 0.2146, 0.2336, 0.6346]], "relaxed_in": "r²SCAN+rVV10", "starting_structure": "a guess, made by putting other elements into a structure that a learned potential had relaxed, and scaling its cell"}, "values": {"host_band_gap_eV": 2.64, "stable_charges": [0, -1, -2], "further_charges_may_be_stable": true, "transition_levels": [{"charges": "0/-1", "above_valence_band_eV": null, "below_conduction_band_eV": null}, {"charges": "-1/-2", "above_valence_band_eV": 1.27, "below_conduction_band_eV": 1.38}], "formation_energy_with_fermi_level_at_valence_band_top_eV": {"0": null, "-1": 1.75, "-2": 3.01, "-3": 6.11, "-4": 8.85}, "formation_energy_with_fermi_level_in_mid_gap_eV": 0.37, "growth_for_these_energies": {"favours_the_defect": "most", "chemical_potentials_from_elements_at_0_K_eV": {"Ag": -0.24, "Ga": -1.85}, "in_equilibrium_with": ["solid SiSe₂ (structure by analogy)", "solid AgSe₂ (structure by analogy)", "solid Ag₈SiSe₆ from Alexandria"]}, "opposite_growth": {"chemical_potentials_from_elements_at_0_K_eV": {"Ag": 0.0, "Ga": -0.6}, "in_equilibrium_with": ["elemental Si", "solid SiSe₂ (structure by analogy)", "solid Ga₂Se₃ from the Materials Project"], "adds_to_formation_energy_eV": 1.02}, "unpaired_electrons": {"-1": 1, "-2": 0}, "capture_of_a_carrier": {"charge_before": -1, "captures": "electron", "zero_phonon_line_eV": 1.38, "relaxation_energy_eV": 0.11, "mean_phonon_energy_meV": null, "huang_rhys_factor": null, "classical_barrier_to_nonradiative_capture_eV": null, "emission_peak_if_radiative_eV": 1.27, "emission_width_at_300_K_eV": 0.17}}, "ground_state": {"method": "r²SCAN+rVV10", "program": "our DFT code", "energy_above_hull_meV_per_atom": 0, "magnetic_order": "none"}, "notes_on_the_results": {"notes": ["Aligned by the mean electrostatic potential, HSE06's valence-band top lies 0.38 eV below r²SCAN+rVV10's, and its conduction-band bottom 0.24 eV above r²SCAN+rVV10's, whose gap is 2.02 eV with the supercell's settings. Unless it is said below, a deep level stays put while those edges move, so its depth changes by that edge's shift.", "The level (0/−1) isn't given: a further hole may well be held like the one before it, but this method can't show how deeply. It isn't known whether the defect can turn positive.", "At a charge of −2, it has 4 Se at 2.63 Å, where Ga had 4 Se at 2.43 Å. At a charge of −1, with one unpaired electron and 65% of the atoms' spin on one Ag and four Se, it has 4 Se at 2.60 to 2.63 Å, where Ga had 4 Se at 2.43 Å.", "At a charge of −4 it or the atoms near it can rearrange, but the best such structure that was found misses being stable by 0.55 eV where it comes nearest: it has 4 Se at 2.64 Å, where Ga had 4 Se at 2.43 Å.", "At a charge of −1 the defect can capture an electron from the conduction-band bottom, which frees 1.38 eV. The atoms then move, by 1.8 amu^½ Å in mass-weighted distance, and give 0.11 eV to phonons, so the emission peaks at 1.27 eV. Of that relaxation, 0.04 eV is the correction for the cell's size, mostly for the ions' polarisation beyond it. The motion and its forces are only those within the cell. They relax too little within the cell for the phonons' energy to be told from noise, but by a classical estimate the band is 0.17 eV wide at half its height at 300 K. As it came, that energy is 41 meV, for a Huang–Rhys factor of 2.6, which is only for information. The two states' parabolas cross 3.8 eV up, which is the classical barrier to capture without light. Any error in HSE06's gap passes into these energies. This isn't the light of a transition within Ag's own d or f shells, which wasn't calculated. With so little relaxation the barrier can't be told from noise either. In our tests in GaN, this method's emission peaks were 0.15 to 0.9 eV too low.", "These further numbers aren't settled. By r²SCAN+rVV10's own states, at +2, +1, 0, −1, −2, −3 and −4, (0/−1) lies 0.09 eV inside the valence band. A carrier in a wide orbital is counted from its band edge there, and moves with it from r²SCAN to HSE06. The energy of so spread a hole depends on the cell. At its one k-point, the perfect crystal's highest filled level lies 0.07 eV below the valence-band top.", "These numbers aren't settled, and are only for information. With the Fermi level at the valence-band top, the formation energy came out at 1.60 eV or less at a charge of 0. A bound isn't a run's energy, but that of the next charge with a weakly bound carrier added.", "With the Fermi level at the valence-band top, the formation energy is 2.28 eV at a charge of +2 and 1.91 eV at +1. By these runs those charges are never stable, and in a larger cell the defect may not keep them.", "With the Fermi level less than 1.14 eV below the conduction-band bottom its energy is below zero, so it would form until it had pushed the Fermi level back.", "The size correction reaches 1.9 eV, so the energy at a charge of −4 is less sure. Each charge's spin was chosen at a k-point that splits degenerate levels, and in PBEsol unless another came close there, so a higher one may be the true one. Only the nearest neighbours are listed, so longer bonds may be left out. HSE06 often makes so wide a gap too narrow, by a few tenths of an eV or, in the widest, by over 2 eV, so levels may lie further from one edge or both than is given, and one just inside the true gap may be missed. The edges' error also passes into the formation energies of charged states, and of those with a shallow or localised carrier."], "on_the_method": {"known_error": "This sort of defect wasn't checked systematically, but donors' levels deeper than 0.1 eV were 0.4 eV from measured ones on average, and anion vacancies' 0.6 eV; formation energies were 0.5 eV off for Schottky and Frenkel pairs, nearly all in halides, and a like calculation of neutral oxygen vacancies was 0.8 eV off."}}, "run_times": {"this_property": ["Our DFT code, r²SCAN single point, 2 runs (7 atoms): 9 s (4×4×4 k-mesh) and 13 s (245 k-points) on 4 vCPUs (AMD EPYC).", "Our DFT code, r²SCAN single point with band energies, 2 runs (7 atoms, 4×4×4 k-mesh): 8 s (bands at 13 k-points) and 14 s (bands at 63 k-points) on 4 vCPUs (AMD EPYC).", "Our DFT code, HSE06 single point with band energies (7 atoms, 4×4×4 k-mesh, bands at 3 k-points): 2.2 min on 16 vCPUs (Intel Xeon).", "Our DFT code, r²SCAN single point with band energies (7 atoms, 5×5×5 k-mesh, bands at 4 k-points): 14 s on 4 vCPUs (Intel Xeon).", "Our DFT code, r²SCAN DFPT Γ-point phonons, permittivity and Born charges with their ground state (7 atoms, 5×5×5 k-mesh, further k-points of its own for the field's response): 51 s on 16 vCPUs (Intel Xeon).", "pydefect, finite-size charge corrections, 32 runs: 2 to 3 s each on 4 vCPUs, summing to 68 s.", "Its runs, timed or not, include those on the perfect crystal, and any on an element, but not those behind its hull of competing phases."]}}